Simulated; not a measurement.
{"formula": "RuRhGaSn", "space_group": "F-43m", "property": "plasma frequency and Fermi velocity", "method": {"name": "r²SCAN", "program": "The DFT code and BoltzTraP2 26.3.1", "known_error": "In our tests on 28 metals, its plasma frequencies missed the measured ones by 13% in the median and were mostly too high, most of all in the magnets Fe and FeSn, at 1.7 and 2.6 times the measured."}, "notes": ["BoltzTraP2 interpolated the bands from 752 irreducible k-points. The sums over the Fermi surface are at 300 K, without spin–orbit coupling. The plasma frequency is Drude's, unscreened. All electrons are taken to have one mean free path λ, which isn't calculated. Correlations that make electrons heavier are left out."], "structure": {"cell": {"a": 6.23}, "sites": [["Ru", "4a", 0, 0, 0], ["Rh", "4b", 0.5, 0.5, 0.5], ["Ga", "4c", 0.25, 0.25, 0.25], ["Sn", "4d", 0.75, 0.75, 0.75]], "relaxed_in": "r²SCAN", "starting_structure": "a calculated one from the Alexandria database"}, "values": {"plasma_frequency_eV": 4.33, "rms_fermi_velocity_1e5_m_per_s": 5.61, "resistivity_times_mean_free_path_1e-16_ohm_m2": 18.5}, "ground_state": {"method": "r²SCAN", "program": "dft", "energy_above_hull_meV_per_atom": 92, "magnetic_order": "none"}, "notes_on_the_results": {"notes": ["On their own k-mesh, these sums have 0.34 states per eV and atom at the Fermi level."]}, "run_times": {"this_property": ["r²SCAN single point with band energies, 7 runs (4 atoms, 9×9×9 k-mesh): from 6 s (bands at 56 k-points) to 16 s (bands at 320 k-points) on 4 vCPUs (AMD EPYC), summing to 71 s.", "BoltzTraP2, band interpolation and Boltzmann transport, 4 runs (4 atoms, 4 bands): from 9 s (56 irreducible k-points) to 14 s (752 irreducible k-points) on 4 vCPUs (Intel Xeon), summing to 42 s.", "Together these used 7.5 vCPU-minutes."]}}